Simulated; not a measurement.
{"formula": "ErMoC2", "space_group": "Pnma", "property": "Bader charges", "method": {"name": "r²SCAN, with Bader's analysis of the density", "program": "our DFT code", "known_error": "In our tests on ten compounds of lanthanides with 4f in the core, our DFT code's charge on the lanthanide was 0.03 to 0.08 e higher than VASP's, and no other element's differed by more."}, "notes": ["A Bader charge is not an oxidation state: in a salt it's usually smaller, and in an alloy it also counts how the atoms share the space.", "Our own script averages the atoms' charges, and gives any maximum of the density on a bond between two like atoms of a non-metal or metalloid to those atoms.", "Electrons between the atoms, as in an electride, count as an atom's unless the density has a maximum there.", "The remaining notes are on the crystal's structure and ground state.", "Er is calculated as trivalent, with its 4f electrons held in the core, so their moment and levels are left out. Its PAW file is pslibrary's, regenerated with an added f projector that was set by agreement with VASP."], "structure": {"cell": {"a": 5.665, "b": 3.349, "c": 10.711}, "sites": [["Er", "4c", 0.087, 0.25, 0.1376], ["Mo", "4c", 0.3994, 0.25, 0.8898], ["C", "4c", 0.1575, 0.25, 0.7529], ["C", "4c", 0.2264, 0.25, 0.4847]], "relaxed_in": "r²SCAN", "starting_structure": "a calculated one from the Materials Project"}, "values": {"mean_charges_e": {"Er": 1.76, "Mo": 1.42, "C": -1.59}, "mean_basin_volumes_Å3": {"Er": 13.0, "Mo": 12.4, "C": 12.7}}, "ground_state": {"method": "r²SCAN", "program": "our DFT code", "energy_above_hull_meV_per_atom": 21, "magnetic_order_without_4f_moments": "none"}, "run_times": {"this_property": ["Our DFT code, r²SCAN single point with Bader charges (16 atoms, 462 k-points): 20 s on 16 vCPUs (AMD EPYC)."]}}